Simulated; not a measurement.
{"formula": "BaCaGe", "space_group": "P4/nmm", "property": "a calculation that gave no result", "of": {"calculation": "the electrons' response", "settings": {"functional": "hse06"}}, "method": {"name": "the electrons' response in HSE06, for the crystal as relaxed in r²SCAN", "program": "dft"}, "caution": "The crystal's structure or ground state is in some doubt; see the notes after the results.", "structure": {"origin_choice": 2, "cell": {"a": 5.08, "c": 7.917}, "sites": [["Ba", "2c", 0.25, 0.25, 0.3637], ["Ca", "2a", 0.75, 0.25, 0], ["Ge", "2c", 0.25, 0.25, 0.7824]], "relaxed_in": "r²SCAN", "starting_structure": "a calculated one from the Alexandria database"}, "ground_state": {"method": "r²SCAN", "program": "dft", "energy_above_hull_meV_per_atom": 0, "magnetic_order": "none"}, "notes_on_the_results": {"notes": ["The hybrid's run starts from a semilocal one with whole bands filled, and that did not reach self-consistency, as can happen where it has no gap.", "The remaining notes are on the crystal's structure and ground state.", "In r²SCAN, a gap as narrow as this crystal's is often half the real one, or less."]}, "run_times": {"this_calculation": ["HSE06 single point (6 atoms, 36 k-points): 11 s on 16 vCPUs (Intel Xeon).", "HSE06 DFPT permittivity and Born charges with their ground state, with its SCF unconverged, 2 runs (6 atoms, 36 k-points): 5 to 10 s each on 16 vCPUs.", "Together these used 6.9 vCPU-minutes."]}}